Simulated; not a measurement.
{"title": "A matched pair for the selective deposition of Al₂O₃: AlMe₃, with no inhibitor, on Cu(111) and on Al₂O₃", "precursor": "AlMe₃ [trimethylaluminium]", "series": ["Selective deposition: each precursor, with no inhibitor, on two surfaces. The first is bare Cu(111), and the second is amorphous Al₂O₃ with 7.2 OH per nm²", "Selective deposition: AlMe₃ [trimethylaluminium], with no inhibitor, on two surfaces. The first is bare Cu(111), and the second is each member in turn"], "method": "Plane-wave PAW DFT, on periodic slabs. Learned potentials quenched any glass and proposed the poses and paths, and r²SCAN+rVV10 refined the lowest, so it gives the structures, bond lengths and charges. The other functionals' energies are single points on those structures, with hybrids only where the slab has a gap. A lower pose or path may exist, and only a few sorts of first reaction were searched.", "known_errors": "Such calculations failed our test of whether they predict a measured selectivity. A kinetic rule, which we fixed beforehand, turned their energies into a call of growth on one surface, on the other, or with no selectivity. It was right for 22 of 50 published cases (44%), where always saying “no selectivity” is right for 25. Of the 25 selective cases it got 6 and had 3 backwards, and it called 9 of the other 25 selective. Where all the functionals agreed it was right for 19 of 38. On 24 further cases it got 11, as does that same guess. This tests the slabs, the energies and that rule together, and says nothing of any one energy's accuracy. The simpler comparisons of rates that are given here weren't tested themselves, and neither they nor the methods' agreement should be read as a forecast of whether or where a film grows. Each surface is one small, ideal patch, which is taken to stay as it is. A rate is that of the most reactive site that was found, however scarce, so a face with few such sites can seem as reactive as one with many. Steps, grain boundaries, dirt, later reactions, the precursor's decomposition in the gas and the growth of nuclei are left out, so a ratio of first steps' rates isn't a film's selectivity. This method's transition states missed our check against measurements: r²SCAN+rVV10 put 18 of 19, mostly of small molecules on silicon and metals, lower against the gas than experiments do, and was off by 0.38 eV on average (76% of their mean size, or 3.7 decades in a rate at 250 °C), and rev-vdW-DF2 by 0.30 eV (59%). A second check judged r²SCAN+rVV10's mean errors by pass marks that we fixed beforehand. Its measurements are mostly of small molecules, and its desorptions mostly of weakly bound ones, near 200 K. The 55 free-energy barriers to desorption from metals were 22% off, mostly too high, which passes, but is no better than guessing one value for all (rev-vdW-DF2 was 30% off, mostly too low, and misses). Without Au and Ag r²SCAN+rVV10's error is 32%, which would miss. The 31 on bare oxides and graphite were 18% off, which passes (rev-vdW-DF2 was 29% off, and misses). The 20 prefactors of desorption were 1.5 decades off, mostly too high, which only just passes, but is no better than guessing one value for all. The 16 free-energy barriers to a first reaction on metals were 26% off, mostly too low, which misses (rev-vdW-DF2 was 26% off, mostly too low, and misses). The 14 free-energy barriers to a layer's decomposition on metals were 51% off, mostly too high, which misses, and is no better than guessing one value for all (rev-vdW-DF2 was 50% off, and misses). The worst was four times too high, in a perfect layer that left its fragments no free site, and 3 more layers gave no value. The 10 chances that a precursor reacts at a collision were 4.2 decades off, too high in 8, which misses, and is no better than guessing one value for all (rev-vdW-DF2 was 4.0 decades off, too high in 8, and misses). About half of those references are our estimates from the dose that saturates a face, whereas the calculation is for its best site. The 12 chances that H₂ or CH₄ reacts at a collision with a metal were 1.6 decades off, too high in 12, which passes (rev-vdW-DF2 was 1.0 decades off, too high in 10, and passes). The 43 full layers' densities were 27% off, which misses. On metals the outcome was right for 42 of 43 molecules that react on heating, and 18 of 27 that leave whole, which misses. Another 5 of its slowest cases hadn't ended. No rate was checked for a precursor of Mo, Ru or Hf, on a native oxide, or for any precursor on a layer. The Al₂O₃ slab isn't in its lowest form. The values here count from the slab as it was prepared, unless they say otherwise.", "definitions": "Energies are electronic ones, in eV, with no zero-point term. A binding energy, a top and a reaction energy count from the surface and the molecule apart, and are negative where they lie lower. A reaction's top is its highest saddle, or what stands in for one, and its products may lie higher still. Its barrier is that top above the whole molecule's bound state, as it's given. No barrier was searched between that state and the gas or a path's start, so the desorption barrier is taken as the binding's size. A reaction's values are those of the site where its path was followed, and its product may lie lower at another. A table of the fastest reaction's rates takes each method's own fastest at each temperature. A star marks what is bound to the surface, and ·H a molecule or ligand that has taken up a hydrogen.", "rates": {"about": "Rates are by transition-state theory, from each named method's energies on r²SCAN+rVV10's structures, with a value for each temperature. The spread is the range of the methods' logarithms. rev-vdW-DF2 and optB88-vdW are close kin, so their agreement shows little. Gases are ideal, with their translation, rigid rotation, symmetry number and spin. Calculated vibrations are r²SCAN+rVV10's harmonic ones, of the whole molecule and of the surface's light atoms that it engages. A small imaginary one counts as real, and any under 50 cm⁻¹ is raised to that. Estimated vibrations come from a rule of ours, which turns a gas's rigid motions into soft vibrations and is fitted to calculated ones, so their prefactors are only typical ones. On 919 calculated states, most of them outside that fit, it misses the free energy's thermal part by 12% on average (about 13-fold in a rate at 280 °C), and by far more with bulky ligands, so it's shifted to match a like calculated state where there is one. Every site is taken to cover 0.2 nm², to match the calculated one, to ignore its neighbours and to trap each molecule that strikes it while it's empty. Desorption follows from that by detailed balance. “At once” marks a constant over kT/h, about 10¹³ s⁻¹, where this theory fails and no spread is given. A reaction's rate is how fast an unreacted site is converted for good, if that were its only reaction. A product can fall back until its by-product leaves, or until a further step uses it up, which is assumed to take a second. Only the time that a site spends unreacted is counted, so a rate can exceed that step's. An H atom that splits off an arriving molecule on a metal is assumed not to return. The rate includes the wait for a molecule, so it can't exceed the collisions, and methods that all reach that limit may still differ on the barrier. Tunnelling, other conformers and a weakly bound molecule's free gliding are left out, so the spread isn't the whole error. These are single steps on an ideal face, and not rates of growth.", "celsius": [150, 250, 350], "pressures_Pa": {"precursor": 10}}, "surfaces": {"Cu(111)": {"is": "bare Cu(111)", "work_function_eV": {"r²SCAN+rVV10": 4.93}}, "Al₂O₃": {"is": "amorphous Al₂O₃ with 7.2 OH per nm²", "note": "This is one patch of 1.1 nm² of one glass, whose sites differ from each other and from other patches'.", "slab's_band_edges_from_the_vacuum_eV": {"r²SCAN+rVV10": {"highest_filled": -6.72, "lowest_empty": -2.14}, "HSE06-D3(BJ)": {"highest_filled": -7.6, "lowest_empty": -1.92}}}}, "precursor_on_the_clean_surfaces": {"Cu(111)": {"cell": "0.88 nm², 64 atoms before the gas, 4×4 k-points and 510 eV", "whole_molecule": {"held_by": "3 bonds between its Al and the face's Cu and 1 bond between its C and the face's Cu", "shortest_distances_Å": {"its Al to the face's Cu": 2.52, "its C to the face's Cu": 2.2}, "its_most_stretched_bond": "Al–C, by 9%", "binding_energy_eV": {"r²SCAN+rVV10": -1.1, "rev-vdW-DF2": -0.74, "optB88-vdW": -0.77, "spread": "0.36 eV (33%)"}, "vibrations": "calculated", "desorption": {"log10_prefactor_per_second_at_250_C": 17.0, "log10_rate_constant_per_second": {"r²SCAN+rVV10": [4.9, 7.2, 8.8], "rev-vdW-DF2": [9.2, 10.7, 11.7], "optB88-vdW": [8.8, 10.4, 11.5], "spread": [4.3, 3.5, 2.9]}}}, "fastest_reaction_by_r²SCAN+rVV10_at_250_C": {"equation": "AlMe₃ → C₃H₈Al* + H*, by C–H scission", "doubts": ["Some of these results are doubtful; see the notes after them."], "sort": "scission of one of its C–H bonds", "lengths_at_its_top_Å": {"C–H, parting": 1.67}, "bader_charge_of_the_gas's_atoms_at_its_end_e": -0.49, "barrier_eV": {"r²SCAN+rVV10": 1.01, "rev-vdW-DF2": 1.07, "optB88-vdW": 1.19, "spread": "0.18 eV (18%)"}, "top_eV": {"r²SCAN+rVV10": -0.09, "rev-vdW-DF2": 0.33, "optB88-vdW": 0.42, "spread": "0.51 eV"}, "reaction_energy_eV": {"r²SCAN+rVV10": -0.92, "rev-vdW-DF2": -0.43, "optB88-vdW": -0.37, "spread": "0.55 eV (60%)"}, "vibrations": "calculated", "log10_prefactor_per_second_at_250_C": 12.5, "notes_on_the_results": {"doubts": ["By r²SCAN+rVV10 at 250 °C its H could return within a second, so its rate holds only if that H is carried off."]}}, "log10_rate_of_the_fastest_reaction_per_site_per_second": {"r²SCAN+rVV10": [1.7, 1.4, 1.2], "rev-vdW-DF2": [-3.1, -2.6, -2.2], "optB88-vdW": [-4.2, -3.5, -3.0], "spread": [5.9, 4.9, 4.2]}, "other_reactions": [{"equation": "AlMe₃ → AlMe₂* + Me*", "doubts": ["Some of these results are doubtful; see the notes after them."], "r²SCAN+rVV10": {"top_eV": -0.92, "reaction_energy_eV": -1.12}, "notes_on_the_results": {"doubts": ["At 250 °C its product mostly falls back.", "Another proposed path, which might be lower, came to nothing in DFT."]}}]}, "Al₂O₃": {"cell": "1.11 nm², 111 atoms before the gas, 1×1 k-points and 540 eV", "doubts": ["Some of these results are doubtful; see the notes after them."], "whole_molecule": {"held_by": "1 bond between its Al and the face's O", "shortest_distances_Å": {"its Al to the face's O": 1.9}, "bader_charge_of_the_bound_molecule_e": 0.04, "binding_energy_eV": {"r²SCAN+rVV10": -1.9, "rev-vdW-DF2": -1.61, "optB88-vdW": -1.78, "HSE06-D3(BJ)": -1.93, "ωB97M-V": -1.89, "spread": "0.32 eV (17%)"}, "vibrations": "calculated", "desorption": {"log10_prefactor_per_second_at_250_C": 18.7, "log10_rate_constant_per_second": {"r²SCAN+rVV10": [-2.3, 1.7, 4.4], "rev-vdW-DF2": [1.2, 4.5, 6.8], "optB88-vdW": [-0.9, 2.9, 5.4], "HSE06-D3(BJ)": [-2.7, 1.4, 4.2], "ωB97M-V": [-2.2, 1.8, 4.5], "spread": [3.9, 3.1, 2.6]}}}, "fastest_reaction_by_r²SCAN+rVV10_at_250_C": {"equation": "O–H* + AlMe₃ → O–AlMe₂* + CH₄", "doubts": ["Some of these results are doubtful; see the notes after them."], "sort": "exchange of its Me with the face's O–H", "lengths_at_its_top_Å": {"O–H, parting": 1.27, "Al–C, parting": 2.11, "H–C, forming": 1.4, "Al–O, forming": 3.12}, "barrier_eV": {"r²SCAN+rVV10": 0.37, "rev-vdW-DF2": 0.29, "optB88-vdW": 0.31, "HSE06-D3(BJ)": 0.49, "ωB97M-V": 0.56, "spread": "0.27 eV (73%)"}, "top_eV": {"r²SCAN+rVV10": -1.53, "rev-vdW-DF2": -1.31, "optB88-vdW": -1.48, "HSE06-D3(BJ)": -1.45, "ωB97M-V": -1.33, "spread": "0.22 eV (14%)"}, "reaction_energy_with_the_by_product_in_the_gas_eV": {"r²SCAN+rVV10": -3.37, "rev-vdW-DF2": -3.1, "optB88-vdW": -3.31, "HSE06-D3(BJ)": -3.34, "ωB97M-V": -3.35, "spread": "0.27 eV (8%)"}, "desorption_barrier_of_the_by_product_eV": {"r²SCAN+rVV10": 0.2, "rev-vdW-DF2": 0.19, "optB88-vdW": 0.27, "HSE06-D3(BJ)": 0.23, "ωB97M-V": 0.22, "spread": "0.08 eV (40%)"}, "vibrations": "calculated", "log10_prefactor_per_second_at_250_C": 12.8, "notes_on_the_results": {"doubts": ["Another proposed path, which might be lower, came to nothing in DFT."]}}, "log10_rate_of_the_fastest_reaction_per_site_per_second": {"r²SCAN+rVV10": [4.5, 4.4, 4.4], "rev-vdW-DF2": [4.5, 4.4, 4.4], "optB88-vdW": [4.5, 4.4, 4.4], "HSE06-D3(BJ)": [4.5, 4.4, 4.4], "ωB97M-V": [4.5, 4.4, 4.4], "spread": [0.0, 0.0, 0.0]}, "other_reactions": [{"equation": "AlMe₃ → AlMe₂* + Me*", "doubts": ["Some of these results are doubtful; see the notes after them."], "r²SCAN+rVV10": {"top_eV": -1.3, "reaction_energy_eV": -1.95}, "notes_on_the_results": {"doubts": ["At 250 °C its product mostly falls back.", "Its reaction energy is that of a lower form of the product, to which no way was calculated."]}}], "notes_on_the_results": {"doubts": ["One of the face's protons moved to, or well towards, another atom under the bound molecule. The binding includes that, and no barrier to it was searched for."]}}}, "comparison": {"about": "These are calculated steps on ideal slabs, and no forecast of whether or where a film grows, even where the methods agree. A rule that we built on such steps called 22 of 50 published cases of selective deposition rightly (44%), where always saying “no selectivity” gets 25. What follows comes from the same states as the rates above. The precursor's uptake is how often an empty site gains it for at least a second. Where the bound molecule stays that long, every collision is assumed to count, less any that a calculated saddle before that state turns back. Otherwise it's the collisions times the chance of its likeliest reaction that leaves its central atom there. It has a range where a product can fall back or carry that atom off, or where the whole molecule, if it ignored its neighbours, would fill most sites but leaves within a second, as the further step that uses that state up takes a second or no time. Where r²SCAN+rVV10 has a by-product leave within that second, its calculated exit is the further step, and gives no range.", "log10_of_the_precursor's_uptake_on_Cu(111)_over_that_on_Al₂O₃": {"r²SCAN+rVV10": ["-2.6 to 0.0", "-3.0 to 0.0", "-3.2 to 0.0"], "rev-vdW-DF2": ["-7.6 to 0.0", "-7.1 to -0.1", "-6.6 to -0.5"], "optB88-vdW": ["-8.7 to 0.0", "-7.9 to -0.2", "-7.4 to -0.5"], "spread": [6.1, 4.9, 4.2]}, "at_250_C": "By r²SCAN+rVV10, on Cu(111) the precursor is taken up by reacting (AlMe₃ → C₃H₈Al* + H*, by C–H scission), at about 10^1 s⁻¹, or at about 10^4 s⁻¹ if the product of another path (AlMe₃ → AlMe₂* + Me*), which can fall back, is used up at once. On Cu(111) that holds only if the H that it loses doesn't return. On Al₂O₃ the precursor is taken up by reacting (O–H* + AlMe₃ → O–AlMe₂* + CH₄), at about 10^4 s⁻¹. Its calculated uptake is left undecided between the two by all 3 methods. It's over 1 s⁻¹ on both by r²SCAN+rVV10."}, "run_times": {"about": "Measured hours of all the calculations that this pair draws on, most of which other records share. A card is a GPU.", "programs": ["dft", "dft", "PET-MAD-S 1.6.0", "simple-dftd3 1.7"], "r²SCAN+rVV10": {"core_hours": 351.17}, "rev-vdW-DF2": {"core_hours": 27.52}, "optB88-vdW": {"core_hours": 20.55}, "HSE06-D3(BJ)": {"core_hours": 0.08, "card_hours": 0.04}, "ωB97M-V": {"core_hours": 0.19, "card_hours": 0.07}, "searches, and other runs": {"core_hours": 105.35, "card_hours": 0.06}}}